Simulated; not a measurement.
{"formula": "Yb2Co17", "space_group": "P6_3/mmc", "property": "orbital make-up of the electronic states", "method": {"name": "r²SCAN, with Löwdin's projections of the states", "program": "our DFT code", "known_error": "In our tests on 61 crystals, our DFT code and VASP agreed within 0.05 eV on a centre and 1 point on a share nine times in ten, but another choice of orbitals often changes a share by 10 to 60% of itself, and typically moves a centre by 0.1 eV, or by 0.3 for an early metal's d and 0.7 for a metal's p."}, "notes": ["Our DFT code projects the states on free atoms' orbitals, made orthogonal by Löwdin's method, and our own script averages over energy, so counts and shares are approximate.", "A shell's centre is the mean energy of the middle 80% of its filled states, over all its element's atoms, and its marks are the means around their 10% and 90% points. Its count includes its share of the bonds, so a formally empty shell has one too.", "Energies are from the Fermi level, and states are counted down to −12 eV, or −17 for Yb 5d. A shell may have gaps between its marks, so its centre is a mean and needn't be a level. Weight in a distant band can pull a mark far out, and the centre too.", "Densities of states are of both spins, and are converged to about 5%, except beside narrow peaks and in dips. Those at the Fermi level are averaged over about 0.1 eV, so beside a steep edge they take in its tail.", "The rest of the states lies in shells that aren't named, such as most elements' outer s, or in no orbital, as between the atoms. Most metals' empty p shells aren't projected on, so their neighbours' counts and shares take in part of that weight.", "The d shell of Yb is wide enough to take in part of the neighbours' states, so its weight in the filled states and at the Fermi level can be too high.", "These states are calculated without spin–orbit coupling, which would split Yb 4f.", "The remaining notes are on the crystal's structure and ground state.", "r²SCAN binds trivalent Yb too weakly, by about 0.6 eV for each Yb atom beyond its usual error, and divalent YbCl₂ by 0.4, in our tests against measurement. It also puts Yb's filled 4f levels too high, which narrows the gap of a compound of divalent Yb or closes it.", "r²SCAN can give a metal moments that are too large, or that the real one lacks, and can choose the wrong order."], "caution": "The crystal's structure or ground state is in some doubt; see the notes after the results.", "values": {"filled_shells": {"Yb 5d": {"electrons_per_atom": 2.5, "centre_eV": -3.25, "lower_mark_eV": -6.3, "upper_mark_eV": -0.8}, "Yb 4f": {"electrons_per_atom": 13.6, "centre_eV": -0.64, "lower_mark_eV": -1.0, "upper_mark_eV": -0.3}, "Co 3d": {"electrons_per_atom": 7.7, "centre_eV": -2.9, "lower_mark_eV": -4.8, "upper_mark_eV": -1.0}}, "states_at_the_fermi_level_per_eV_per_atom": 0.99, "mean_states_per_eV_per_atom_in_ranges_from_the_fermi_level": {"−1.5 to 0 eV": 1.73, "−0.3 to 0 eV": 1.43, "0 to 0.3 eV": 0.99, "0 to 1.5 eV": 1.17}, "shares_at_the_fermi_level_percent": {"Co 3d": 71, "Yb 4f": 17, "Yb 5d": 4, "the rest": 8}, "states_at_the_fermi_level_per_eV_per_atom_of_its_element": {"Yb 5d": 0.37, "Yb 4f": 1.64, "Co 3d": 0.78}}, "structure": {"cell": {"a": 8.241, "c": 8.041}, "sites": [["Yb", "2b", 0, 0, 0.25], ["Yb", "2c", "1/3", "2/3", 0.25], ["Co", "4f", "1/3", "2/3", 0.6073], ["Co", "6g", 0.5, 0, 0], ["Co", "12j", 0.3715, 0.0426, 0.25], ["Co", "12k", 0.1665, 0.333, 0.0166]], "relaxed_in": "r²SCAN", "starting_structure": "a calculated one from the Materials Project"}, "ground_state": {"method": "r²SCAN", "program": "our DFT code", "energy_above_hull_meV_per_atom": 0, "magnetic_order": "ferromagnetic", "kind_of_order_is_decided_in_this_method": false}, "notes_on_the_results": {"notes": ["Within 1.5 eV of the Fermi level the density of states, per eV and atom and averaged over about 0.1 eV, is highest (3.65) at −0.75 eV. It stays above half of that from −0.93 to −0.28 eV. Within 1.5 eV of the Fermi level it is lowest (0.59) at the upper end of that range.", "The remaining notes are on the crystal's structure and ground state.", "The magnetic order is undecided, since a search that included doubled cells couldn't be completed, and an order in one may lie lower."]}, "run_times": {"this_property": ["Our DFT code, r²SCAN single point with density of states (38 atoms, 5×5×5 k-mesh, 648-point k-mesh for the density of states, spin-polarised): 5.0 min on 16 vCPUs (AMD EPYC)."]}}